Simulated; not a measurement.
{"formula": "La3Pd4Ga2", "space_group": "C2/m", "property": "optical response and colour of a metal", "method": {"name": "r²SCAN", "program": "dft", "known_error": "In our tests on 21 metals, its reflectance near 633 nm missed the measured one by 4 percentage points in the median, but by 19 to 28 in copper, TiN and AuAl₂, and in an earlier test by 38 in VN."}, "notes": ["The spectrum is that of independent particles, without local fields or spin–orbit coupling. The free electrons' damping isn't calculated, but taken as 0.1 eV. The transitions between bands are smeared by 0.1 eV, and their lifetimes, which would smooth peaks and dips, are left out.", "A reflectance is a flat surface's at normal incidence, and the colour is that of its mirror reflection in daylight. They and ε are means over polarisations. The film is free-standing and has that mean ε, and the sunlight is AM1.5G. The sphere is far smaller than the wavelength, and a value for a range is a mean over photon energy.", "r²SCAN misplaces the f levels of La, so the transitions from or to them are unreliable.", "The lowest plasmon is taken as the first energy at which ε₁ rises through zero with an ε₂ under 2, or under 5 if that zero is sharp. The strongest peak of energy loss can lie far higher. Over 8 eV ε₁ often grazes zero, so the plasmon can be many eV wide, and another zero could have counted. Its energy hasn't been tested against measurement."], "caution": "The crystal's structure or ground state is in some doubt; see the notes after the results.", "structure": {"cell": {"a": 11.076, "b": 4.417, "c": 8.876, "beta": 112.83}, "sites": [["La", "2a", 0, 0, 0], ["La", "4i", 0.3611, 0, 0.3094], ["Pd", "4i", 0.0979, 0, 0.42], ["Pd", "4i", 0.2861, 0, 0.9282], ["Ga", "4i", 0.3424, 0, 0.673]], "relaxed_in": "r²SCAN", "starting_structure": "a calculated one from the Alexandria database"}, "values": {"unscreened_plasma_energy_of_free_electrons_eV": 3.34, "least_unscreened_plasma_energy_over_polarisations_eV": 2.62, "polarisation_of_plasmon_and_onset": "in the direction in which the crystal conducts best", "lowest_plasmon_eV": 11.7, "interband_onset_eV": null, "reflectance_percent": {"450 nm": 44, "550 nm": 46, "633 nm": 53, "650 nm": 55}, "permittivity_at_633_nm": {"ε1": -4.1, "ε2": 12}, "interband_ε2": {"0.5 eV": 89, "0.75 eV": 55, "1 eV": 37, "1.25 eV": 25, "1.5 eV": 18, "2 eV": 12, "3 eV": 12, "5 eV": 6.4}, "plasmonic_quality_−ε1/ε2_at_633_nm": 0.34, "colour_CIELAB": {"L*": 74, "a*": 5, "b*": 4, "C*": 6}, "sunlight_absorbed_by_an_opaque_piece_percent": 41, "daylight_through_a_10_nm_film_percent": 37, "width_of_hyperbolic_range_eV": 0.0, "absorption_of_a_small_sphere_in_water_um2_per_um3": {"400 to 700 nm": 20, "700 to 1350 nm": 5.9}, "mean_interband_ε2_from_800_to_2500_nm": 41}, "ground_state": {"method": "r²SCAN", "program": "dft", "energy_above_hull_meV_per_atom": 20, "magnetic_order": "none"}, "notes_on_the_results": {"notes": ["The free electrons' plasma energy is 3.34 eV (3.8 along b, 3.5 at 7° from c and 2.6 nearly perpendicular to the bc plane). The plasmon is given for light polarised in the direction in which the crystal conducts best. That polarisation's ε₁ first rises through zero at 3.05 eV, but with an ε₂ of 11 that is too damped to count as a plasmon. The lowest zero that is sharp, or has little loss, is the plasmon at 11.70 eV.", "For light polarised in the direction in which the crystal conducts best, the ε₂ of the transitions between bands is already over 1 at 0.3 eV, the lowest energy that is looked at, so no onset is given. A clear window, in which it stays under 1 just above the plasmon, is looked for only where the plasmon lies under 5 eV.", "At 633 nm, depending on the polarisation, the reflectance runs from 48 to 58%, a contrast of 10 points.", "The absorption of a small sphere of it in water has no strong, clear peak between 0.5 and 5 eV, but rises to 80 μm² per μm³ by 5 eV. The sphere's plasmon needs ε₁ near −3.5 and a small ε₂.", "From 2.10 eV to 3.18 eV, ε₁ is negative for one polarisation and positive for another, and that is the widest of several such stretches. But to count as hyperbolic it has to be larger in size than ε₂ in both, and no such range is 0.05 eV wide. Within that stretch it comes nearest at 2.31 eV, where ε is −1.9 + 9.5i at 28° from a and 2.2 + 11i at 51° from c.", "The remaining notes are on the crystal's structure and ground state.", "Learned potentials relaxed some other structures of this formula and put them higher, and DFT didn't calculate them, so one may still be lower."]}, "run_times": {"this_property": ["r²SCAN single point with independent-particle optics (9 atoms, 375 k-points, 180 bands, k·p interpolation between the k-points): 65 s on 16 vCPUs (AMD EPYC)."]}}